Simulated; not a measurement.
{"formula": "LaMg4Cu2", "space_group": "P4_2/mnm", "property": "plasma frequency and Fermi velocity", "method": {"name": "r²SCAN", "program": "The DFT code and BoltzTraP2 26.3.1", "known_error": "In our tests on 28 metals, its plasma frequencies missed the measured ones by 13% in the median and were mostly too high, most of all in the magnets Fe and FeSn, at 1.7 and 2.6 times the measured."}, "notes": ["BoltzTraP2 interpolated the bands from 1179 irreducible k-points. The sums over the Fermi surface are at 300 K, without spin–orbit coupling. The plasma frequency is Drude's, unscreened. All electrons are taken to have one mean free path λ, which isn't calculated. Correlations that make electrons heavier are left out."], "structure": {"cell": {"a": 8.063, "c": 4.538}, "sites": [["La", "2a", 0, 0, 0], ["Mg", "8i", 0.1646, 0.5841, 0], ["Cu", "4f", 0.2711, 0.2711, 0]], "relaxed_in": "r²SCAN", "starting_structure": "a calculated one from the Alexandria database"}, "values": {"plasma_frequency_eV": 3.63, "rms_fermi_velocity_1e5_m_per_s": 4.83, "resistivity_times_mean_free_path_1e-16_ohm_m2": 20.3, "lowest_plasma_frequency_eV": 3.2, "highest_plasma_frequency_eV": 4.37, "resistivity_times_mean_free_path_along_best_axis_1e-16_ohm_m2": 14.8, "resistivity_times_mean_free_path_along_worst_axis_1e-16_ohm_m2": 24.8}, "ground_state": {"method": "r²SCAN", "program": "dft", "energy_above_hull_meV_per_atom": 28, "magnetic_order": "none"}, "notes_on_the_results": {"notes": ["The plasma frequency is 3.20 eV in the ab plane and 4.37 along c, with a root mean square of 3.63. On their own k-mesh, these sums have 0.46 states per eV and atom at the Fermi level.", "The resistivity times λ is 24.8 × 10⁻¹⁶ Ω m² in the ab plane and 14.8 along c, with a harmonic mean of 20.3."]}, "run_times": {"this_property": ["r²SCAN single point with band energies, 10 runs (14 atoms, 160 k-points): from 10 s (bands at 84 k-points) to 35 s (bands at 590 k-points) on 16 vCPUs (AMD EPYC), summing to 3.6 min.", "BoltzTraP2, band interpolation and Boltzmann transport, 5 runs (14 atoms, 8 bands): from 3 s (36 irreducible k-points) to 11 s (1,179 irreducible k-points) on 4 vCPUs (Intel Xeon), summing to 26 s.", "Together these used 59 vCPU-minutes."]}}